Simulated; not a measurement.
{"formula": "Li2AgTcF8", "space_group": "Cmmm", "property": "refractive index and optical absorption", "method": {"name": "r²SCAN by independent particles, moved to HSE06's gap, without excitons, local fields, phonons or spin–orbit coupling", "program": "dft", "known_error": "We have no test on magnets, and in our tests on 54 other crystals with direct gaps over 1.2 eV, it missed the refractive index measured below the gap by 3% on average."}, "notes": ["The onsets share the error of HSE06's gap. In our one test on a magnet of a 4d or 5d metal HSE06's gap was about 2 eV wider than the measured one, and in 44 magnetic insulators of 3d metals it missed by 0.7 eV on average.", "The remaining notes are on the crystal's structure and ground state.", "r²SCAN can choose the wrong magnetic order, or give one to a crystal that really has none."], "caution": "Some of these results are doubtful; see the notes after them.", "structure": {"cell": {"a": 6.537, "b": 6.552, "c": 6.775}, "sites": [["Li", "4k", 0, 0, 0.2315], ["Ag", "2b", 0.5, 0, 0], ["Tc", "2c", 0.5, 0, 0.5], ["F", "4i", 0, 0.1896, 0], ["F", "4j", 0, 0.2062, 0.5], ["F", "8o", 0.2999, 0, 0.2889]], "relaxed_in": "r²SCAN", "starting_structure": "a calculated one from the Alexandria database"}, "values": {"refractive_index_at_long_wavelengths": 1.78, "electronic_permittivity": 3.17, "refractive_index_at_589_nm": 2.05, "refractive_index_at_589_nm_by_polarisation": {"along a": 1.61, "along b": 2.04, "along c": 2.44}, "birefringence_at_long_wavelengths": 0.366, "birefringence_at_589_nm": 0.832, "abbe_number": null, "onset_of_direct_absorption_at_1_per_μm_eV": 2.22, "onset_above_band_gap_eV": 0.03, "onset_of_direct_absorption_at_10_per_μm_eV": 2.56, "direct_absorption_at_589_nm_per_μm": 0, "efficiency_of_an_ideal_solar_cell_0.5_μm_thick_by_direct_absorption_percent": 15.2}, "ground_state": {"method": "r²SCAN", "program": "dft", "energy_above_hull_meV_per_atom": 36, "magnetic_order": "antiferromagnetic"}, "notes_on_the_results": {"notes": ["Every transition is moved up by 1.52 eV, which makes the least direct gap 2.21 eV, as in HSE06. The band gap in HSE06 is 2.19 eV, and without phonons nothing is absorbed between the two.", "The transition across r²SCAN's least direct gap is weak: its Kane energy 2|p|²/m is 0.01 eV, as a mean over polarisations (0.00 along a, 0.00 along b and 0.04 along c). No transition at that point up to 3.0 eV higher has a mean Kane energy of 1 eV.", "Some polarisation reaches 1 per μm at 2.21 eV, and each has done so by 3.78 eV. But they don't all reach it at once until 4.65 eV. By axis, it is first reached at 2.28 eV along a, 2.29 eV along b and 2.21 eV along c.", "Up to 9 eV, the mean ε₂, smoothed by 0.1 eV, has peaks of 5.3 at 2.7 eV, 1.8 at 5.0 eV, 0.67 at 6.7 eV and 1.7 at 7.6 eV.", "The mean index rises by 1.2213 from 656 to 486 nm, for an Abbe number of 0.9, which doesn't count, since the crystal absorbs at or near those wavelengths.", "Sunlight (AM1.5G) offers 10.8 mA/cm² above the band gap of 2.19 eV, of which a film 500 nm thick on a mirror, with no reflection at its front, absorbs 8.8. With only the radiative loss of a perfect absorber with that gap, a film's efficiency would be 15.2%. That is as uncertain as the absorption near the edge.", "The shift exceeds the gap that it corrects, so the strength of the absorption near the edge is uncertain. Where that absorption is strong, the index is uncertain too, even at long wavelengths. In a magnet one shift for all transitions is crude, and those within an ion's own shell, which colour many such crystals, are missing.", "The order of its spins splits polarisations that the given structure makes alike, so the spread of the onsets is unsure, and the birefringence may owe something to that order.", "The remaining notes are on the crystal's structure and ground state.", "Without a U, the gap in r²SCAN of a compound with moments on an open d shell can be several times too narrow."]}, "run_times": {"this_property": ["HSE06 single point with band energies (24 atoms, 30 k-points, bands at 8 k-points, spin-polarised): 59 s on 16 vCPUs (Intel Xeon).", "r²SCAN single point with independent-particle optics (24 atoms, 128 k-points, 172 bands, k·p interpolation between the k-points, spin-polarised): 40 s on 16 vCPUs (AMD EPYC).", "r²SCAN single point with independent-particle optics (24 atoms, 128 k-points, 1 k-point for the optics, 41 empty bands, spin-polarised): 2.0 min on 16 vCPUs (Intel Xeon).", "Together these used 59 vCPU-minutes."]}}